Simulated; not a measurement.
{"formula": "Co3Ni2Pd2", "space_group": "C2/m", "property": "plasma frequency and Fermi velocity", "method": {"name": "r²SCAN", "program": "The DFT code and BoltzTraP2 26.3.1", "known_error": "In our tests on 28 metals, its plasma frequencies missed the measured ones by 13% in the median and were mostly too high, most of all in the magnets Fe and FeSn, at 1.7 and 2.6 times the measured."}, "notes": ["BoltzTraP2 interpolated the bands from 1811 irreducible k-points. The sums over the Fermi surface are at 300 K, without spin–orbit coupling. The plasma frequency is Drude's, unscreened. All electrons are taken to have one mean free path λ, which isn't calculated. Correlations that make electrons heavier are left out.", "These are the figures of the magnetic order that is given, and can change much with that order.", "The remaining notes are on the crystal's structure and ground state.", "r²SCAN puts the magnetic metals Cr, Fe and Co too low in energy beside many of their compounds, so one that has been made can seem unstable, most of all where that element is among its competing phases.", "r²SCAN can give a metal moments that are too large, or that the real one lacks, and can choose the wrong order."], "caution": "The crystal's structure or ground state is in some doubt; see the notes after the results.", "values": {"plasma_frequency_eV": 5.57, "rms_fermi_velocity_1e5_m_per_s": 4.23, "resistivity_times_mean_free_path_1e-16_ohm_m2": 9.51, "lowest_plasma_frequency_eV": 5.48, "highest_plasma_frequency_eV": 5.7, "resistivity_times_mean_free_path_along_best_axis_1e-16_ohm_m2": 8.55, "resistivity_times_mean_free_path_along_worst_axis_1e-16_ohm_m2": 10.7, "spin_polarisation_of_current_percent": 60}, "structure": {"cell": {"a": 9.189, "b": 2.86, "c": 6.542, "beta": 97.08}, "sites": [["Co", "2a", 0, 0, 0], ["Co", "4i", 0.2913, 0, 0.8757], ["Ni", "4i", 0.4098, 0, 0.2568], ["Pd", "4i", 0.1297, 0, 0.4156]], "relaxed_in": "r²SCAN", "starting_structure": "a calculated one from the Alexandria database"}, "ground_state": {"method": "r²SCAN", "program": "dft", "energy_above_hull_meV_per_atom": 66, "magnetic_order": "ferromagnetic"}, "notes_on_the_results": {"notes": ["The plasma frequency is 5.70 eV at 3° from a, 5.52 at 3° from the normal to the ab plane and 5.48 along b, with a root mean square of 5.57.", "The resistivity times λ is 8.55 × 10⁻¹⁶ Ω m² along b, 9.49 along [10−1] and 10.7 at 20° from [101], with a harmonic mean of 9.51.", "The mean plasma frequency is 4.99 eV for the majority spin and 2.48 eV for the minority spin, which add in squares. In these sums the two spins have 0.13 and 0.67 states per eV and atom, with root-mean-square velocities of 9.35 and 2.06 × 10⁵ m/s. With one relaxation time, the current's spin polarisation is 60%, in favour of the majority spin.", "The remaining notes are on the crystal's structure and ground state.", "The crystal's relaxation moved far from the starting structure."]}, "run_times": {"this_property": ["r²SCAN single point with band energies, 9 runs (7 atoms, 1,152 k-points, spin-polarised): from 18 s (bands at 452 k-points) to 30 s (bands at 320 k-points) on 16 vCPUs (AMD EPYC), summing to 3.6 min.", "BoltzTraP2, band interpolation and Boltzmann transport, 3 runs (7 atoms): from 33 s (15 bands, 257 irreducible k-points) to 46 s (16 bands, 1,811 irreducible k-points) on 4 vCPUs (Intel Xeon), summing to 2.0 min.", "Together these used 66 vCPU-minutes."]}}